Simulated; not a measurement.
{"formula": "Ba3Hf2MoO9", "space_group": "C2/m", "property": "electronic permittivity and Born charges", "method": {"name": "HSE06 perturbation theory, with the ions held, on the structure from r²SCAN+U (U = 2.7 eV on Mo), in its magnetic order", "program": "dft", "known_error": "In our tests of HSE06 on 15 magnetic insulators, beside four in which it gave no value or didn't finish, the electronic permittivity was typically 6% from the measured one, and no crystal's mean error was much over 10%, except in two compounds of Eu, whose values were 20 and 51% too high, but no tested crystal had a moment on a 4d or 5d metal."}, "notes": ["The indices and the reflectance, at normal incidence, hold well below the gap and above the vibrations, and the polarisability is by Clausius and Mossotti's relation. A single permittivity is a mean over directions, and the single index and the reflectance follow from the mean electronic permittivity. The principal indices are listed lowest first, and the birefringence is their spread.", "Tensors have x along a and y in the plane of a and b, and a Born tensor is that of the atom at its site's listed position, with a row for each direction of the field. An element's sites are numbered in the structure's order.", "The structure's stability wasn't tested in HSE06.", "The values leave out spin–orbit coupling.", "The remaining notes are on the crystal's structure and ground state.", "The gap in r²SCAN+U may be too narrow, but a U on Mo or W can also open a gap in a crystal that is really a metal.", "r²SCAN+U can choose the wrong magnetic order, or give one to a crystal that really has none.", "With a U, an order of the d orbitals can distort a crystal far more than it really does."], "caution": "Some of these results are doubtful; see the notes after them.", "structure": {"cell": {"a": 10.204, "b": 5.84, "c": 7.188, "beta": 90.74}, "sites": [["Ba", "2a", 0, 0, 0], ["Ba", "4i", 0.3327, 0, 0.664], ["Hf", "4i", 0.333, 0, 0.1683], ["Mo", "2c", 0, 0, 0.5], ["O", "2b", 0, 0.5, 0], ["O", "4e", 0.25, 0.25, 0], ["O", "4i", 0.1698, 0, 0.3343], ["O", "8j", 0.0798, 0.2457, 0.6643]], "relaxed_in": "r²SCAN+U (U = 2.7 eV on Mo)", "starting_structure": "a calculated one from the Alexandria database"}, "values": {"electronic_permittivity": 4.61, "refractive_index": 2.15, "principal_refractive_indices": [2.131, 2.153, 2.157], "birefringence": 0.026, "reflectance_below_the_gap": 0.133, "electronic_polarisability_Å3_per_formula_unit": 27.9, "electronic_permittivity_tensor": [[4.63, 0, 0.04], [0, 4.64, 0], [0.04, 0, 4.56]], "born_charges_e": [{"site": "Ba1", "mean": 2.78, "tensor": [[2.67, 0, 0.07], [0, 2.64, 0], [-0.01, 0, 3.02]]}, {"site": "Ba2", "mean": 2.75, "tensor": [[2.79, 0, 0], [0, 2.85, 0], [0.03, 0, 2.63]]}, {"site": "Hf", "mean": 6.05, "tensor": [[5.96, 0, 0.04], [0, 6.03, 0], [0.07, 0, 6.15]]}, {"site": "Mo", "mean": 5.17, "tensor": [[4.64, 0, 0.78], [0, 5.88, 0], [0.78, 0, 4.98]]}, {"site": "O1", "mean": -2.92, "tensor": [[-3.61, 0, 1.07], [0, -2.12, 0], [1.28, 0, -3.04]]}, {"site": "O2", "mean": -2.9, "tensor": [[-2.4, 0.67, -0.6], [0.68, -3.25, 1.02], [-0.69, 1.17, -3.04]]}, {"site": "O3", "mean": -2.69, "tensor": [[-3.62, 0, 1.24], [0, -1.84, 0], [1.11, 0, -2.61]]}, {"site": "O4", "mean": -2.86, "tensor": [[-2.29, -0.88, -0.82], [-0.88, -3.49, -1.23], [-0.77, -1.15, -2.8]]}]}, "ground_state": {"method": "r²SCAN+U", "program": "dft", "energy_above_hull_meV_per_atom": 5, "magnetic_order": "antiferromagnetic"}, "notes_on_the_results": {"notes": ["Where the gap without exact exchange is narrow or closed, as it is here, HSE06's electronic permittivity can be far off.", "The remaining notes are on the crystal's structure and ground state.", "The crystal's relaxation began in space group P-3m1 with 15 atoms in the primitive cell, and didn't keep that symmetry."]}, "run_times": {"this_property": ["HSE06 single point (30 atoms, 24 k-points, spin-polarised): 15 min on 16 vCPUs (AMD EPYC).", "HSE06 DFPT permittivity and Born charges with their ground state (30 atoms, 24 k-points, spin-polarised): 68 min on 32 vCPUs (Intel Xeon).", "Together these used 41 vCPU-hours."]}}